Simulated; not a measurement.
{"title": "SiHCl₃(g) → SiHCl₂* + Cl*, at the two atoms of one dimer (bare Si and bare Si) on otherwise H-covered Si₀.₇₅Ge₀.₂₅(001)-2×1", "sort": "dissociative adsorption", "process": "epitaxy on Si₀.₇₅Ge₀.₂₅ from the vapour, or its doping, pretreatment or contamination", "equation": "SiHCl₃(g) → SiHCl₂* + Cl*", "surface": "H-covered Si₀.₇₅Ge₀.₂₅(001)-2×1: rows of dimers, eight to a cell. Each dangling bond bears H, except at the reacting site. The site is the two atoms of one dimer (Si and Si), which are bare. What it costs to uncover a site isn't counted. In the equation, * marks a group on the surface.", "molecules": ["trichlorosilane"], "series": [{"series": "dissociative adsorption, as the crystal changes (reaction: SiHCl₃(g) → SiHCl₂* + Cl*; face: (001)-2×1; cover of the other sites: H; site: the two atoms of one dimer)", "what_changes": "the crystal", "here": "Si₀.₇₅Ge₀.₂₅, at the two atoms of one dimer (bare Si and bare Si)"}, {"series": "dissociative adsorption, as the strain changes (reaction: SiHCl₃(g) → SiHCl₂* + Cl*; crystal: Si₀.₇₅Ge₀.₂₅; face: (001)-2×1; cover of the other sites: H; at the two atoms of one dimer (bare Si and bare Si))", "what_changes": "the strain", "here": "none"}, {"series": "dissociative adsorption, as the reaction changes (crystal: Si₀.₇₅Ge₀.₂₅; face: (001)-2×1; cover of the other sites: H; at the two atoms of one dimer (bare Si and bare Si))", "what_changes": "the reaction", "here": "SiHCl₃(g) → SiHCl₂* + Cl*"}], "method": {"slab": "The slab has 7 atomic layers, and was built at the weighted mean of the r²SCAN+rVV10 lattice constants of Si and Ge. Its atoms are in one fixed random arrangement, apart from the site's, and other arrangements would give other values. Its lowest two layers are held, as is the underside's ending of H. The top's reconstruction and cover were chosen, and weren't tested against others. For this record DFT relaxed all but the 64 held atoms of the slab's 158 (Ge₂₇Si₈₅H₄₆), in a periodic cell of 15.53 by 15.53 Å at 90° (2.41 nm²) that is 27.5 Å high.", "dft": "Plane-wave PAW DFT in our DFT code, with a cutoff of 510 eV (around which the plane waves fade out), the single k-point (0.25, 0.25), Gaussian smearing of 0.02 eV and a dipole correction. Each gas is one molecule in a box, at the same cutoff. Structures were converged on r²SCAN+rVV10's own forces, to 0.03 eV/Å unless a doubt says otherwise, by our optimiser, in which a learned potential only chooses the next point. Each energy is then a single point with a search for lower electronic states, magnetic ones included. The values in HSE06-D3(BJ), rev-vdW-DF2 and RPBE are such single points on r²SCAN+rVV10's structures, and not those methods' own minima or saddles. RPBE has no dispersion term, so can put a state that dispersion binds, as it does a large adsorbed molecule, far too high.", "search": "Paths were searched with the potential PET-MAD (PET-MAD-S 1.6, learned from r²SCAN without spin), with D3(BJ) added. From 2 choices of reacting atoms it relaxed 112 poses with the bonds half made, tried to climb from 16 of them to saddles, and drove the bonds from 10 other starts, and found 10 paths, repeats included. 2 of the lowest paths were then tried in DFT. The record gives one that runs downhill from the gas if there is one, and otherwise the lowest, preferring those without side reactions. Each saddle has a negative curvature in DFT, and was followed down on both sides. A lower path, or another reaction altogether, may exist. Any barrier between the gas and the path's start wasn't searched for in DFT. For the adsorbed gas, DFT also began from a like step's form, with this step's elements put in and relaxed on a learned potential.", "clusters": "A value “on a cluster” is the slab's in HSE06-D3(BJ), plus the named method's less HSE06-D3(BJ)'s on H13Cl3GeSi9, which is cut from each structure around the reacting atoms, with H on its 12 cut bonds. A gas is its own cluster. Those runs are our DFT code's, all-electron and scalar-relativistic, with the functionals in x2c-TZVPPall with added diffuse functions, and with no counterpoise correction. Whatever the cluster leaves out, such as most of a molecule's binding by dispersion, stays the hybrid's. As a test of the cut, the change from r²SCAN+rVV10 to HSE06-D3(BJ) in the barrier differs by 0.06 eV between cluster and slab, or 24% of that value.", "zero_point_terms": "They are harmonic, from the vibrations of 11 atoms at and around the reacting bonds, with all the others held. Each is for r²SCAN+rVV10's own states, and needn't suit a method whose value is between others.", "warnings": "The optimiser's points go through the program's interface for dynamics, which can warn of a trajectory's energy whenever the search jumps to an unrelated structure. A real change of electronic state at a given structure shows against its single point, and is then listed as a doubt."}, "known_errors": ["This sort of step missed our check against measurements. Against 3 measured activation energies of hydrides' and HCl's sticking on Si(001) and Ge(001), with zero-point terms added and the lowest of our mechanisms for each, r²SCAN+rVV10 was off by 0.33 eV on average (98% of their mean size), and too low in each. On the same structures the error was 0.26 eV (77%) in HSE06-D3(BJ), 0.21 eV (62%) in rev-vdW-DF2, 0.19 eV (57%) in RPBE. An apparent activation energy of sticking is only a rough measure of the saddle's energy from the gas.", "In 94 random steps of this kind, a second search with two to four times the tries found a path more than 0.1 eV lower, or one with no barrier, in 6, where barriers averaged 1.0 eV. Six slower ones hadn't ended, and neither search can find a mechanism that wasn't among its routes.", "On our structures, mostly of non-metals, VASP's single points repeated 133 of r²SCAN+rVV10's barriers to 0.008 eV on average (1% of their mean size), and 159 reaction energies to 0.012 eV (1%). A finer k-mesh moved such values by under 0.01 eV on average (under 1%), and by 0.17 eV at most.", "Energies are electronic ones, extrapolated to no smearing, with no zero-point, thermal or entropy terms and no spin–orbit coupling. They hold for this slab and coverage, and the slab's size wasn't varied for this case."], "reacting_bonds": {"site_and_mechanism": "SiHCl₂ goes to a surface Si atom and Cl to the other", "bonds_to_form": ["Si159–Si11", "Cl160–Si12"], "bonds_to_break": ["Si159–Cl160"]}, "outcome": "One saddle was found on the path.", "values": [{"quantity": "barrier", "definition": "The energy of the saddle less that of the adsorbed complex. The path itself starts 0.05 eV above the latter, and no barrier between those two was calculated. In RPBE, another of the path's saddles or minima gives a larger value, which is the one given.", "eV": {"r²SCAN+rVV10": 0.24, "HSE06-D3(BJ)": 0.22, "rev-vdW-DF2": 0.24, "RPBE": 0.3, "ωB97M-V on a cluster": 0.26}, "agreement": "The slab's 3 methods with dispersion span 0.02 eV, or 8% of r²SCAN+rVV10's value.", "zero_point_term_to_add_eV": {"r²SCAN+rVV10": -0.01}}, {"quantity": "saddle's energy from the gas", "definition": "The energy of the saddle less that of the reactants apart. It's negative where the saddle lies below the gas's level.", "eV": {"r²SCAN+rVV10": -0.16, "HSE06-D3(BJ)": -0.36, "rev-vdW-DF2": -0.16, "RPBE": 0.44, "ωB97M-V on a cluster": -0.28}, "agreement": "The slab's 3 methods with dispersion agree on the sign, and span 0.20 eV, or 125% of r²SCAN+rVV10's value. RPBE, without dispersion, has the opposite sign to r²SCAN+rVV10.", "zero_point_term_to_add_eV": {"r²SCAN+rVV10": 0.0}}, {"quantity": "reverse barrier", "definition": "The energy of the saddle less that of the path's end.", "eV": {"r²SCAN+rVV10": 2.28, "HSE06-D3(BJ)": 2.3, "rev-vdW-DF2": 2.12, "RPBE": 1.94, "ωB97M-V on a cluster": 2.3}, "agreement": "The slab's 3 methods with dispersion span 0.18 eV, or 8% of r²SCAN+rVV10's value.", "zero_point_term_to_add_eV": {"r²SCAN+rVV10": -0.03}}, {"quantity": "largest rise", "definition": "Each method's own largest rise from one state to a later one, between the reactants and the products, among the states that it calculated. In r²SCAN+rVV10 it's from the adsorbed complex to the saddle.", "eV": {"r²SCAN+rVV10": 0.24, "HSE06-D3(BJ)": 0.22, "rev-vdW-DF2": 0.24, "RPBE": 0.44, "ωB97M-V on a cluster": 0.26}, "agreement": "The slab's 3 methods with dispersion span 0.02 eV, or 8% of r²SCAN+rVV10's value.", "zero_point_term_to_add_eV": {"r²SCAN+rVV10": -0.01}}, {"quantity": "adsorption energy", "definition": "The energy of the adsorbed complex less that of the reactants apart. It's negative where the gas binds, before it reacts. Only places near the reacting sites were searched.", "eV": {"r²SCAN+rVV10": -0.4, "HSE06-D3(BJ)": -0.59, "rev-vdW-DF2": -0.41, "RPBE": 0.28, "ωB97M-V on a cluster": -0.54}, "agreement": "The slab's 3 methods with dispersion agree on the sign, and span 0.19 eV, or 47% of r²SCAN+rVV10's value. RPBE, without dispersion, has the opposite sign to r²SCAN+rVV10.", "zero_point_term_to_add_eV": {"r²SCAN+rVV10": 0.01}}, {"quantity": "reaction energy", "definition": "The energy of the path's end less that of the reactants apart. It's negative where the step releases energy. The product is the minimum in which this path ends, and may not be the lowest.", "eV": {"r²SCAN+rVV10": -2.44, "HSE06-D3(BJ)": -2.66, "rev-vdW-DF2": -2.28, "RPBE": -1.51, "ωB97M-V on a cluster": -2.58}, "agreement": "The slab's 3 methods with dispersion agree on the sign, and span 0.38 eV, or 16% of r²SCAN+rVV10's value. RPBE, without dispersion, has the same sign as r²SCAN+rVV10.", "zero_point_term_to_add_eV": {"r²SCAN+rVV10": 0.03}}], "rate_constants": {"about": "log₁₀ of rates in s⁻¹ over one saddle at one site, by harmonic transition-state theory. Each takes its method's energies, and r²SCAN+rVV10's quantum vibrations of the atoms that the zero-point terms cover, with those under 50 cm⁻¹ raised to that. The spread is that of the methods with dispersion. It isn't the whole error, since tunnelling, other paths, anharmonic motion and the other atoms' entropy are left out. None is given where a barrier is too low for the theory, or from a molecule that the method binds by under 3kT. They haven't been checked against measurements, and aren't rates of growth or etching.", "tables": [{"of": "From the gas over the saddle. It's for a free site and an ideal gas at 1 Torr, and holds while adsorbed molecules mostly desorb again. None is given where they would mostly fill the site.", "rates": [{"celsius": 400, "log10_per_second": {"r²SCAN+rVV10": 1.8, "HSE06-D3(BJ)": 3.3, "rev-vdW-DF2": 1.8, "RPBE": -2.7, "ωB97M-V on a cluster": 2.7}, "spread_in_decades": 1.5}, {"celsius": 600, "log10_per_second": {"r²SCAN+rVV10": 1.7, "HSE06-D3(BJ)": 2.9, "rev-vdW-DF2": 1.7, "RPBE": -1.8, "ωB97M-V on a cluster": 2.4}, "spread_in_decades": 1.2}, {"celsius": 800, "log10_per_second": {"r²SCAN+rVV10": 1.7, "HSE06-D3(BJ)": 2.6, "rev-vdW-DF2": 1.7, "RPBE": -1.1, "ωB97M-V on a cluster": 2.3}, "spread_in_decades": 0.9}, {"celsius": 1000, "log10_per_second": {"r²SCAN+rVV10": 1.7, "HSE06-D3(BJ)": 2.5, "rev-vdW-DF2": 1.7, "RPBE": -0.6, "ωB97M-V on a cluster": 2.2}, "spread_in_decades": 0.8}]}, {"of": "From the adsorbed complex over the saddle. The molecule can desorb instead, so this doesn't rank gases by how readily they react. In RPBE another saddle or minimum gives a larger rise, so there the step is probably slower.", "rates": [{"celsius": 400, "log10_per_second": {"r²SCAN+rVV10": 10.1, "HSE06-D3(BJ)": 10.2, "rev-vdW-DF2": 10.0, "RPBE": null, "ωB97M-V on a cluster": 9.9}, "spread_in_decades": 0.3}, {"celsius": 600, "log10_per_second": {"r²SCAN+rVV10": 10.5, "HSE06-D3(BJ)": 10.6, "rev-vdW-DF2": 10.4, "RPBE": null, "ωB97M-V on a cluster": 10.3}, "spread_in_decades": 0.3}, {"celsius": 800, "log10_per_second": {"r²SCAN+rVV10": 10.7, "HSE06-D3(BJ)": 10.8, "rev-vdW-DF2": 10.7, "RPBE": null, "ωB97M-V on a cluster": 10.6}, "spread_in_decades": 0.2}, {"celsius": 1000, "log10_per_second": {"r²SCAN+rVV10": 10.9, "HSE06-D3(BJ)": 11.0, "rev-vdW-DF2": 10.9, "RPBE": null, "ωB97M-V on a cluster": 10.8}, "spread_in_decades": 0.2}]}, {"of": "Backwards from the path's end over the saddle.", "rates": [{"celsius": 400, "log10_per_second": {"r²SCAN+rVV10": -4.4, "HSE06-D3(BJ)": -4.5, "rev-vdW-DF2": -3.1, "RPBE": -1.8, "ωB97M-V on a cluster": -4.5}, "spread_in_decades": 1.4}, {"celsius": 600, "log10_per_second": {"r²SCAN+rVV10": -0.5, "HSE06-D3(BJ)": -0.6, "rev-vdW-DF2": 0.5, "RPBE": 1.5, "ωB97M-V on a cluster": -0.6}, "spread_in_decades": 1.1}, {"celsius": 800, "log10_per_second": {"r²SCAN+rVV10": 2.0, "HSE06-D3(BJ)": 1.9, "rev-vdW-DF2": 2.8, "RPBE": 3.6, "ωB97M-V on a cluster": 1.9}, "spread_in_decades": 0.9}, {"celsius": 1000, "log10_per_second": {"r²SCAN+rVV10": 3.7, "HSE06-D3(BJ)": 3.6, "rev-vdW-DF2": 4.3, "RPBE": 5.0, "ωB97M-V on a cluster": 3.6}, "spread_in_decades": 0.7}]}]}, "notes": ["HSE06-D3(BJ)'s values, and those on a cluster that build on them, are less sure, since the program warned of the path's start and the adsorbed complex (dispersion reference change)."], "states": {"about": "All of these are r²SCAN+rVV10's, unless a key names another method. An atom's number is its place in the cell, and a bonded neighbour is any atom within about 1.3 times the sum of the covalent radii, which at a saddle can be a mere contact. Energies count from the surface before the step, with any arriving gas far away. An imaginary wavenumber is from DFT's curvature along a direction that the optimiser's model gave, so its size is a lower limit. Stiff vibrations are the harmonic ones above 1300 cm⁻¹, of the atoms around the reacting bonds alone. Bader's charges are left out where their basins were doubtful, and on a slab with covalent bonds between like atoms, where their signs can mislead. Löwdin's are on another scale, and are too positive by the electrons that their orbitals miss, as their mean shows. A slab's gap and edges are those of the whole thin slab at its k-points, surface states and underside included, so they aren't the material's own. Those points omit Γ, so they can overstate even the slab's gap, and serve only to compare states. Where a molecule has no bound empty level, its LUMO is a state of its box. The dipole is the whole cell's, and is positive where its positive end is on top.", "in_order": [{"state": "the surface before the step", "is": "a minimum", "bonded_neighbours_Å": {"Si11": "Si12 2.29, Si27 2.37, Ge23 2.42", "Si12": "Si11 2.29, Si24 2.33, Si28 2.33"}, "loewdin_charges_e": {"Si11": -0.11, "Si12": 0.2, "mean of all atoms": 0.04}, "gap_eV": {"r²SCAN+rVV10": 1.15, "HSE06-D3(BJ)": 1.52}, "band_edges_from_the_vacuum_eV": {"r²SCAN+rVV10": {"highest_filled": -5.1, "lowest_empty": -3.95}, "HSE06-D3(BJ)": {"highest_filled": -5.27, "lowest_empty": -3.75}}, "dipole_e_Å": 0.15}, {"state": "the arriving gas", "is": "a molecule of SiHCl₃", "lengths_Å": {"Si159–Cl160": 2.03}, "stiff_vibrations_per_cm": [2303], "bonded_neighbours_Å": {"Si159": "H163 1.47, Cl162 2.03, Cl160 2.03, Cl161 2.03", "Cl160": "Si159 2.03"}, "loewdin_charges_e": {"Si159": 1.09, "Cl160": -0.22, "mean of all atoms": 0.07}, "homo_lumo_gap_eV": {"r²SCAN+rVV10": 7.45, "HSE06-D3(BJ)": 8.21}}, {"state": "the adsorbed complex", "is": "a minimum off the path, the lowest that was found with the gas whole, which may lie at another site", "energy_eV": -0.4, "lengths_Å": {"Si159–Cl160": 2.04, "Cl160–Si12": 3.71, "Si159–H153": 3.05}, "stiff_vibrations_per_cm": [2277], "bonded_neighbours_Å": {"Si12": "Si11 2.29, Si28 2.33, Si24 2.34", "H153": "Si9 1.49", "Si159": "H163 1.47, Cl161 2.03, Cl162 2.03, Cl160 2.04", "Cl160": "Si159 2.04"}, "loewdin_charges_e": {"Si12": 0.2, "H153": -0.06, "Si159": 1.06, "Cl160": -0.21, "mean of all atoms": 0.04}, "gap_eV": {"r²SCAN+rVV10": 1.15, "HSE06-D3(BJ)": 1.54}, "dipole_e_Å": 0.11}, {"state": "the path's start", "is": "a minimum", "energy_eV": -0.35, "lengths_Å": {"Si159–Si11": 4.04, "Cl160–Si12": 3.13, "Si159–Cl160": 2.05}, "stiff_vibrations_per_cm": [2310], "bonded_neighbours_Å": {"Si11": "Si12 2.32, Si27 2.38, Ge23 2.43", "Si12": "Si11 2.32, Si24 2.34, Si28 2.34", "Si159": "H163 1.46, Cl162 2.02, Cl161 2.03, Cl160 2.05", "Cl160": "Si159 2.05"}, "loewdin_charges_e": {"Si11": -0.15, "Si12": 0.22, "Si159": 1.07, "Cl160": -0.19, "mean of all atoms": 0.04}, "gap_eV": {"r²SCAN+rVV10": 1.27, "HSE06-D3(BJ)": 1.66}, "dipole_e_Å": 0.24}, {"state": "the saddle", "is": "a saddle", "energy_eV": -0.16, "lengths_Å": {"Si159–Si11": 3.09, "Cl160–Si12": 2.42, "Si159–Cl160": 2.16}, "angles_deg": {"Cl160–Si159–Si11": 82, "Si159–Cl160–Si12": 103}, "imaginary_wavenumber_per_cm": 101, "stiff_vibrations_per_cm": [2310], "bonded_neighbours_Å": {"Si11": "Si12 2.35, Si27 2.37, Ge23 2.42", "Si12": "Si28 2.35, Si24 2.35, Si11 2.35, Cl160 2.42", "Si159": "H163 1.46, Cl162 2.03, Cl161 2.07, Cl160 2.16", "Cl160": "Si159 2.16, Si12 2.42"}, "loewdin_charges_e": {"Si11": -0.19, "Si12": 0.27, "Si159": 0.99, "Cl160": -0.08, "mean of all atoms": 0.04}, "gap_eV": {"r²SCAN+rVV10": 1.62, "HSE06-D3(BJ)": 2.04}, "dipole_e_Å": 0.15}, {"state": "the path's end", "is": "a minimum", "energy_eV": -2.44, "lengths_Å": {"Si159–Si11": 2.33, "Cl160–Si12": 2.08, "Si159–Cl160": 4.13}, "stiff_vibrations_per_cm": [2226], "bonded_neighbours_Å": {"Si11": "Si159 2.33, Si27 2.35, Si12 2.41, Ge23 2.41", "Si12": "Cl160 2.08, Si24 2.35, Si28 2.36, Si11 2.41", "Si159": "H163 1.48, Cl161 2.05, Cl162 2.06, Si11 2.33", "Cl160": "Si12 2.08"}, "loewdin_charges_e": {"Si11": -0.02, "Si12": 0.37, "Si159": 0.81, "Cl160": -0.24, "mean of all atoms": 0.04}, "gap_eV": {"r²SCAN+rVV10": 1.9, "HSE06-D3(BJ)": 2.34}, "dipole_e_Å": -0.03}]}, "structures": {"about": "Positions in Å of the reacting groups and the atoms that hold them, with the vacuum along +z. The slab is periodic in its plane, so two bonded atoms may be printed a cell apart. The minima and saddles are r²SCAN+rVV10's.", "the path's start": "Si11 8.40 7.82 15.33; Si12 10.61 7.78 14.64; Ge23 7.89 5.90 13.93; Si24 11.53 5.78 13.86; Si27 7.94 9.66 13.91; Si28 11.55 9.76 13.83; Si159 10.79 7.78 18.60; Cl160 12.34 7.79 17.25; Cl161 11.56 7.41 20.44; Cl162 9.90 9.60 18.58; H163 9.84 6.73 18.22", "the saddle": "Si11 8.43 7.82 15.32; Si12 10.72 7.78 14.77; Ge23 7.89 5.91 13.93; Si24 11.53 5.78 13.84; Si27 7.93 9.66 13.91; Si28 11.55 9.76 13.83; Si159 9.61 7.58 18.17; Cl160 11.46 7.74 17.07; Cl161 10.48 7.19 20.00; Cl162 8.72 9.38 18.46; H163 8.87 6.35 17.90", "the path's end": "Si11 8.58 7.83 15.10; Si12 11.00 7.76 15.02; Ge23 7.88 5.86 13.92; Si24 11.53 5.80 13.83; Si27 7.94 9.73 13.86; Si28 11.56 9.73 13.84; Si159 7.78 8.10 17.28; Cl160 11.88 7.70 16.90; Cl161 9.00 9.33 18.38; Cl162 5.95 9.04 17.13; H163 7.57 6.87 18.06"}, "run_times": ["relaxations with the learned potential PET-MAD and D3(BJ) (158 atoms): 89 s on 8 vCPUs (AMD EPYC).", "search for the step's paths with the learned potential PET-MAD and D3(BJ) (163 atoms): 2,844 s on 16 vCPUs (AMD EPYC).", "r²SCAN+rVV10 relaxation in our DFT code, with the learned potential PET-MAD choosing the steps, 5 runs (158 to 163 atoms): 81 to 199 s each on 16 vCPUs (AMD EPYC, AMD EPYC 9755).", "r²SCAN+rVV10 single point in our DFT code, with a search for lower electronic states, 8 runs (158 to 163 atoms): 203 to 889 s each on 16 vCPUs (AMD EPYC, AMD EPYC 9845).", "r²SCAN+rVV10 relaxation of a molecule in our DFT code, with the learned potential PET-MAD choosing the steps (5 atoms): 15 s on 8 vCPUs (AMD EPYC).", "r²SCAN+rVV10 single point of a molecule in our DFT code, with a search for lower electronic states (5 atoms): 18 s on 8 vCPUs (AMD EPYC).", "r²SCAN+rVV10 search for saddles and their ends in our DFT code, with the learned potential PET-MAD choosing the steps (163 atoms): 1,042 s on 16 vCPUs (AMD EPYC).", "rev-vdW-DF2 single point of a molecule in our DFT code, with a search for lower electronic states (5 atoms): 12 s on 8 vCPUs (AMD EPYC).", "RPBE single point of a molecule in our DFT code, with a search for lower electronic states (5 atoms): 7 s on 8 vCPUs (AMD EPYC).", "HSE06-D3(BJ) single point of a molecule in our DFT code, with a search for lower electronic states (5 atoms): 16 s on 8 vCPUs (AMD EPYC).", "rev-vdW-DF2 single point in our DFT code, with a search for lower electronic states (158 atoms): 131 s on 16 vCPUs (AMD EPYC).", "RPBE single point in our DFT code, with a search for lower electronic states (158 atoms): 102 s on 16 vCPUs (AMD EPYC).", "HSE06-D3(BJ) single point in our DFT code, with a search for lower electronic states (158 atoms): 23 s on one H200.", "rev-vdW-DF2 single points on 4 structures in our DFT code, with a search for lower electronic states (163 atoms): 506 s on 16 vCPUs (Intel Xeon 6975P-C).", "RPBE single points on 4 structures in our DFT code, with a search for lower electronic states (163 atoms): 1,200 s on 16 vCPUs (AMD EPYC 9845).", "HSE06-D3(BJ) single points on 4 structures in our DFT code, with a search for lower electronic states (163 atoms): 116 s on one H100.", "r²SCAN+rVV10 force constants by finite differences in our DFT code, 5 runs (158 to 163 atoms): 801 to 2,473 s each on 16 vCPUs (AMD EPYC, AMD EPYC 9755).", "r²SCAN+rVV10 force constants by finite differences in our DFT code (5 atoms): 65 s on 8 vCPUs (AMD EPYC).", "search for paths from the adsorbed complex with the learned potential PET-MAD and D3(BJ) (163 atoms): 4,724 s on 8 vCPUs (AMD EPYC 9755).", "r²SCAN+rVV10 search for a saddle in our DFT code, with the learned potential PET-MAD choosing the steps (163 atoms): 328 s on 16 vCPUs (Intel Xeon 6975P-C).", "single points of a molecule or a capped cluster in HSE06-D3(BJ), ωB97M-V, r²SCAN+rVV10, in a triple-zeta basis, in our DFT code, 6 runs (5 to 26 atoms): 5 to 117 s each on 8 vCPUs (AMD EPYC, AMD EPYC 9755, Intel Xeon)."]}